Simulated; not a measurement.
{"formula": "Ca2ZnAsP", "space_group": "Cmc2_1", "property": "second-order optical susceptibility", "method": {"name": "r²SCAN perturbation theory to third order, for the electrons at low frequency with the ions held", "program": "The DFT code, with our own scripts for the figures over directions", "known_error": "In our tests on CdTe, ZnGeP₂, GaAs and ZnO, whose gaps in r²SCAN are under 1.5 eV, the largest entries were 1.2, 1.2, 1.35 and 3.2 times those measured with infrared light (ZnO's by Zu et al., arXiv:2304.14532), and a smaller entry was far rougher."}, "notes": ["The response has local fields but no excitons, and keeps r²SCAN's own gap, which is about 1.2 eV on its k-mesh, though a mesh can miss the band edges.", "d is half of χ⁽²⁾, in Voigt's notation with x, y and z along a, b and c. Symmetry, and Kleinman's at low frequency, gives the entries that aren't listed, and all change sign in the inverted crystal.", "A powder's d is Kurtz and Perry's root mean square over orientations, which ignores phase matching. The largest d is a size, without its sign.", "The remaining notes are on the crystal's structure and ground state.", "The gap in r²SCAN is typically 20 to 30% too narrow, by our tests."], "values": {"powder_d_pm_per_V": 8.53, "largest_d_with_pump_and_harmonic_polarised_alike_pm_per_V": 17.9, "light_polarised_for_that_d": "along c", "d_pm_per_V": {"d33": -17.9, "d31": 5.35, "d32": -4.29}, "refractive_indices_for_light_polarised": {"along a": 2.982, "along b": 2.943, "along c": 2.974}, "miller_ratio_pm_per_V": 0.018}, "structure": {"cell": {"a": 4.108, "b": 15.558, "c": 7.16}, "sites": [["Ca", "4a", 0, 0.0335, 0], ["Ca", "4a", 0, 0.2079, 0.3452], ["Zn", "4a", 0, 0.4044, 0.1561], ["As", "4a", 0, 0.4347, 0.7932], ["P", "4a", 0, 0.169, 0.7381]], "relaxed_in": "r²SCAN", "starting_structure": "a calculated one from the Open Quantum Materials Database"}, "ground_state": {"method": "r²SCAN", "program": "dft", "energy_above_hull_meV_per_atom": 0, "magnetic_order": "none"}, "notes_on_the_results": {"notes": ["Miller's ratio is the powder's d over the cube of the mean linear susceptibility. The run bounds its own numerical error at 0.03 pm/V in an entry of d."]}, "run_times": {"this_property": ["r²SCAN DFPT Raman tensors and χ⁽²⁾ with their ground state (10 atoms, 48 k-points, 384-point k-mesh for the density and further k-points of its own for the field's response): 7.4 min on 16 vCPUs (AMD EPYC)."]}}